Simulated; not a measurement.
{"formula": "Sr3In2Sn9", "space_group": "Immm", "property": "plasma frequency and Fermi velocity", "method": {"name": "r²SCAN", "program": "The DFT code and BoltzTraP2 26.3.1", "known_error": "In our tests on 28 metals, its plasma frequencies missed the measured ones by 13% in the median and were mostly too high, most of all in the magnets Fe and FeSn, at 1.7 and 2.6 times the measured."}, "notes": ["BoltzTraP2 interpolated the bands from 1642 irreducible k-points. The sums over the Fermi surface are at 300 K, without spin–orbit coupling. The plasma frequency is Drude's, unscreened. All electrons are taken to have one mean free path λ, which isn't calculated. Correlations that make electrons heavier are left out.", "The remaining notes are on the crystal's structure and ground state.", "r²SCAN puts grey tin, the reference for Sn, about 0.1 eV per atom too far below white tin, the metal (against the real difference in Mehl et al., arXiv:2010.07168). So a metal's formation energy can be about 0.1 eV too high for each Sn atom, as our fit to measured intermetallics also finds, with a wide scatter. That changes its energy above the hull only where elemental Sn is a competing phase."], "structure": {"cell": {"a": 5.422, "b": 11.405, "c": 13.724}, "sites": [["Sr", "2a", 0, 0, 0], ["Sr", "4i", 0, 0, 0.3008], ["In", "4h", 0, 0.177, 0.5], ["Sn", "2d", 0.5, 0, 0.5], ["Sn", "8l", 0, 0.272, 0.1414], ["Sn", "8l", 0, 0.3661, 0.3464]], "relaxed_in": "r²SCAN", "starting_structure": "a calculated one from the Alexandria database"}, "values": {"plasma_frequency_eV": 4.06, "rms_fermi_velocity_1e5_m_per_s": 6.78, "resistivity_times_mean_free_path_1e-16_ohm_m2": 21.9, "lowest_plasma_frequency_eV": 3.3, "highest_plasma_frequency_eV": 4.87, "resistivity_times_mean_free_path_along_best_axis_1e-16_ohm_m2": 15.9, "resistivity_times_mean_free_path_along_worst_axis_1e-16_ohm_m2": 29.8}, "ground_state": {"method": "r²SCAN", "program": "dft", "energy_above_hull_meV_per_atom": 126, "magnetic_order": "none"}, "notes_on_the_results": {"notes": ["The plasma frequency is 4.87 eV along a, 3.87 along c and 3.30 along b, with a root mean square of 4.06. On their own k-mesh, these sums have 0.42 states per eV and atom at the Fermi level.", "The resistivity times λ is 15.9 × 10⁻¹⁶ Ω m² along a, 24.6 along c and 29.8 along b, with a harmonic mean of 21.9."]}, "run_times": {"this_property": ["r²SCAN single point with band energies, 9 runs (14 atoms, 135 k-points): from 21 s (bands at 44 k-points) to 2.8 min (bands at 1,642 k-points) on 16 vCPUs, summing to 11 min.", "BoltzTraP2, band interpolation and Boltzmann transport, 5 runs (14 atoms): from 4 s (8 bands, 44 irreducible k-points) to 17 s (9 bands, 1,642 irreducible k-points) on 4 vCPUs (AMD EPYC), summing to 41 s.", "Together these used 3.0 vCPU-hours."]}}